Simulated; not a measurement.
{"material": "amorphous SiO₂/largely crystalline HfO₂ with an oxide layer of 75% B and 25% Nb", "family": "dipole layers between amorphous silica and largely crystalline hafnia", "design": {"dopant": "Nb", "codopant": "B", "share": 75}, "added_cations_1e14_per_cm2": {"B": 5.44, "Nb": 1.81}, "method": "Learned potentials made this structure. NEP89 quenched the two films, and PET-MAD relaxed them, and then, with every mass set to 25 u, melted the middle of the stack at 5000 K, held it at 3200 K for 4.5 ps, cooled it to 1400 K in 9 ps and then to 100 K, and relaxed it. r²SCAN at 500 eV (PAW, Γ point, dipole correction) then relaxed it for up to 12 steps, towards 0.12 eV/Å. Atoms tagged 0 stayed where the potentials put them, and those tagged 2 moved as one body. The undoped stacks' and crystalline oxides' values were calculated beforehand in the DFT code, with the same PAW files. A threshold shift is the vacuum step of a blank, which is the same stack with a layer of HfO₂, less this stack's.", "check_against_measurements": "This method missed its check: for six elements, differences between mean shifts were 0.32 V off, where 0.25 was allowed and predicting no change gives 0.44. That supports a large change's direction, and not its size. The other quantities are unchecked. No measured shift was compared for B. No measured shift was compared for Nb.", "limits": "There is no silicon channel, gate metal or fixed charge, and the layer was put at the interface by hand. The potentials have no explicit long-range electrostatics. PET-MAD's energies favour large dipoles more than r²SCAN's do, so it probably exaggerates differences between layers. The slab's free faces can set its gap. The melt's height is fixed by an assumed volume for each oxide, which the added thickness mostly repeats.", "note": "This is one small glass. Its step scatters from glass to glass by 0.6 to 1.2 V, depending on the layer, so only the mean of many is a prediction. A state's shares are as the DFT code divides it among the atoms, and another division would give other shares.", "zero_of_the_shifts": "The blank only adds HfO₂ to HfO₂, which should shift nothing, yet its vacuum step lies 0.26 ± 0.05 V from that of the stack with no layer, for an unknown cause. So the zero of these shifts is unsure by about that much, and those from the blank were mostly more negative than the measured ones. This layer's mean shift is negative from the blank and positive from the stack with no layer, so the calculation doesn't show which way it moves a threshold.", "threshold_shift_of_all_cells_V": {"mean": -0.099, "standard_error": 0.079, "cells": 126, "mean_from_the_stack_with_no_layer": 0.168}, "r2SCAN": {"vacuum_step_hafnia_less_silica_eV": -1.639, "slab_gap_eV": 3.648, "highest_filled_state_shares": {"O": 0.95, "Si": 0.0, "Hf": 0.05, "Nb": 0.0, "B": 0.0}, "lowest_empty_state_shares": {"O": 0.31, "Si": 0.01, "Hf": 0.05, "Nb": 0.62, "B": 0.01}, "threshold_shift_V": -0.021, "largest_force_left_eV_per_angstrom": 0.083, "dopants": {"B": {"effective_coordination_number": 2.99, "oxygen_bond_angstrom": 1.368, "share_of_its_oxygens_on_Si": 0.5, "share_of_its_oxygens_on_Hf": 0.25}, "Nb": {"effective_coordination_number": 5.17, "oxygen_bond_angstrom": 1.956, "share_of_its_oxygens_on_Si": 0.45, "share_of_its_oxygens_on_Hf": 0.45}}, "Si_O_Si_bridges": 40, "oxygens_on_one_Si": 16, "O_O_bonds": 0}, "structure_from_the_learned_potentials": {"cell_angstrom": [10.5, 10.5, 29.0], "elements": "O O O O O O Si O O O O Si O Si O O O O O O Si Si O O O Si O O Si Si O O Si O O O Si Si O O O Si O Si O Si O O O O O Si Si Si O O Si Si O Si O Si O Si O O O Si O O O Si O Hf Hf O O Hf O Hf Hf O O Hf O O Hf O O O O O Hf Hf Hf O O O O O O Hf O Hf O O O Hf O Hf O Hf Hf Hf O O Hf O O O O O O Hf O O O O O O O O Hf O O O Hf Hf O O Hf Hf O O Nb O B B O O Nb O B O O B O O O B O O O O O B", "tags": "0111001010010010101010111001010000101100101101000110011100100100110111011222112211222222211111112221222212221112211111212111122211211221212221111111111111111111111111", "positions_angstrom": [[5.513, 0.102, 5.547], [9.592, 0.567, 9.743], [3.262, 6.144, 12.246], [6.516, 7.168, 10.223], [1.048, 9.253, 6.31], [4.401, 6.578, 8.435], [4.327, 3.377, 9.639], [0.268, 1.223, 5.506], [4.676, 10.473, 11.995], [9.171, 1.807, 7.492], [7.974, 6.078, 5.378], [5.449, 1.058, 11.13], [6.774, 4.021, 6.356], [9.333, 6.546, 8.119], [7.43, 9.885, 14.808], [2.059, 8.61, 8.624], [9.39, 5.237, 14.42], [5.366, 3.629, 8.438], [9.172, 6.766, 9.72], [2.837, 3.448, 8.997], [5.214, 7.641, 9.375], [8.251, 4.642, 6.156], [6.289, 2.091, 12.046], [5.845, 5.416, 12.868], [3.781, 4.01, 13.529], [6.03, 10.327, 8.561], [4.247, 4.987, 6.393], [6.41, 0.299, 10.047], [10.263, 1.562, 8.644], [2.481, 8.543, 10.156], [8.074, 7.434, 7.565], [4.642, 2.486, 6.139], [9.298, 1.867, 5.872], [9.106, 3.44, 5.434], [2.132, 1.023, 13.173], [2.879, 0.58, 6.046], [9.135, 10.455, 11.169], [1.753, 6.098, 11.656], [4.71, 0.629, 8.02], [7.489, 8.835, 5.451], [8.345, 2.558, 16.464], [4.408, 0.924, 6.43], [8.204, 6.425, 12.081], [2.47, 3.678, 14.434], [7.22, 0.104, 7.507], [4.385, 4.982, 12.374], [5.75, 8.758, 8.324], [9.016, 5.047, 7.546], [2.831, 7.26, 6.49], [1.336, 3.197, 13.365], [1.984, 9.834, 10.966], [1.318, 0.357, 6.426], [1.547, 7.996, 7.217], [1.561, 3.388, 10.045], [4.533, 4.406, 10.866], [1.409, 4.813, 10.758], [7.268, 7.373, 6.131], [4.265, 6.544, 6.813], [8.351, 9.002, 11.002], [5.257, 3.793, 6.825], [1.049, 0.831, 7.963], [6.528, 8.512, 14.578], [5.643, 7.14, 6.171], [7.098, 10.354, 5.896], [4.402, 1.921, 10.305], [4.073, 8.284, 10.33], [0.276, 7.023, 7.499], [8.057, 7.394, 10.757], [1.552, 7.362, 10.725], [0.221, 2.986, 9.253], [8.124, 0.929, 5.234], [0.334, 5.929, 14.367], [9.165, 9.864, 20.052], [0.472, 1.889, 23.336], [0.473, 7.144, 23.334], [5.725, 3.042, 23.757], [9.207, 4.568, 20.048], [3.744, 0.511, 19.605], [9.226, 8.293, 23.758], [9.223, 9.729, 22.23], [0.311, 5.849, 19.708], [0.32, 10.14, 17.891], [2.217, 8.291, 23.76], [7.472, 7.145, 23.339], [7.472, 0.64, 21.749], [3.972, 0.639, 21.747], [2.223, 4.478, 22.237], [5.723, 8.293, 23.766], [9.223, 5.851, 23.707], [9.406, 1.924, 19.705], [8.342, 7.596, 17.203], [7.746, 4.82, 17.871], [7.546, 0.755, 19.662], [4.137, 5.33, 19.072], [6.367, 3.396, 16.959], [2.225, 5.083, 19.956], [7.476, 3.366, 21.942], [3.972, 5.891, 21.752], [0.476, 5.882, 21.754], [2.143, 0.012, 15.352], [0.474, 3.356, 21.945], [3.972, 7.142, 23.338], [5.72, 0.602, 23.704], [2.221, 9.726, 22.229], [0.251, 4.774, 17.906], [0.472, 8.606, 21.936], [2.225, 5.849, 23.708], [5.724, 4.482, 22.233], [4.682, 3.911, 17.845], [0.679, 0.883, 19.603], [10.4, 10.077, 12.087], [5.722, 9.73, 22.234], [9.226, 4.48, 22.236], [7.407, 5.814, 19.63], [9.06, 7.115, 19.793], [0.687, 7.376, 18.381], [3.836, 0.942, 15.862], [5.739, 10.383, 20.04], [2.22, 3.038, 23.765], [5.805, 4.699, 20.183], [3.973, 3.364, 21.948], [7.111, 2.416, 18.686], [2.18, 9.878, 20.091], [6.768, 6.632, 16.595], [3.006, 2.744, 15.602], [9.221, 0.599, 23.702], [3.973, 8.613, 21.949], [0.472, 0.632, 21.75], [2.332, 1.918, 19.609], [7.884, 10.295, 17.794], [7.471, 5.892, 21.754], [9.741, 0.444, 15.917], [9.475, 8.572, 18.439], [9.223, 3.041, 23.762], [5.721, 5.851, 23.707], [5.697, 8.173, 15.928], [7.473, 1.896, 23.332], [1.443, 6.138, 16.933], [7.472, 8.613, 21.948], [2.221, 0.597, 23.701], [3.972, 1.892, 23.333], [9.253, 3.28, 18.204], [3.252, 6.271, 17.538], [7.427, 7.146, 14.524], [7.822, 0.661, 16.143], [8.471, 1.213, 12.005], [1.698, 2.143, 12.557], [0.015, 0.686, 17.014], [1.605, 4.962, 15.074], [0.704, 6.237, 12.858], [7.642, 5.307, 13.528], [1.703, 9.284, 13.316], [1.208, 9.731, 12.089], [5.889, 6.612, 18.5], [6.014, 1.571, 16.094], [1.969, 10.422, 14.029], [5.71, 8.729, 13.197], [3.956, 0.343, 17.69], [0.282, 1.916, 17.563], [7.62, 2.259, 12.305], [4.66, 10.493, 14.343], [0.523, 7.101, 15.455], [7.964, 3.47, 12.879], [1.733, 2.257, 11.206], [6.65, 4.853, 15.485], [4.979, 9.899, 13.188]]}, "structure_after_r2SCAN": {"cell_angstrom": [10.5, 10.5, 29.0], "elements": "O O O O O O Si O O O O Si O Si O O O O O O Si Si O O O Si O O Si Si O O Si O O O Si Si O O O Si O Si O Si O O O O O Si Si Si O O Si Si O Si O Si O Si O O O Si O O O Si O Hf Hf O O Hf O Hf Hf O O Hf O O Hf O O O O O Hf Hf Hf O O O O O O Hf O Hf O O O Hf O Hf O Hf Hf Hf O O Hf O O O O O O Hf O O O O O O O O Hf O O O Hf Hf O O Hf Hf O O Nb O B B O O Nb O B O O B O O O B O O O O O B", "tags": "0111001010010010101010111001010000101100101101000110011100100100110111011222112211222222211111112221222212221112211111212111122211211221212221111111111111111111111111", "positions_angstrom": [[5.513, 0.102, 5.547], [9.615, 0.548, 9.75], [3.386, 6.07, 12.314], [6.53, 7.137, 10.214], [1.048, 9.253, 6.31], [4.401, 6.578, 8.435], [4.34, 3.365, 9.639], [0.268, 1.223, 5.506], [4.871, 10.378, 11.992], [9.171, 1.807, 7.492], [7.974, 6.078, 5.378], [5.499, 1.059, 11.128], [6.774, 4.021, 6.356], [9.333, 6.546, 8.119], [7.807, 9.796, 14.81], [2.059, 8.61, 8.624], [9.565, 5.136, 14.389], [5.366, 3.629, 8.438], [9.186, 6.75, 9.716], [2.837, 3.448, 8.997], [5.23, 7.631, 9.372], [8.251, 4.642, 6.156], [6.328, 2.111, 12.036], [5.944, 5.332, 12.956], [3.877, 3.821, 13.413], [6.03, 10.327, 8.561], [4.247, 4.987, 6.393], [6.453, 0.343, 10.015], [10.263, 1.562, 8.644], [2.491, 8.425, 10.147], [8.074, 7.434, 7.565], [4.642, 2.486, 6.139], [9.298, 1.867, 5.872], [9.106, 3.44, 5.434], [2.407, 0.84, 13.122], [2.879, 0.58, 6.046], [9.145, 10.418, 11.166], [1.883, 5.986, 11.704], [4.71, 0.629, 8.02], [7.489, 8.835, 5.451], [8.78, 2.447, 16.464], [4.408, 0.924, 6.43], [8.254, 6.377, 12.061], [2.624, 3.488, 14.39], [7.22, 0.104, 7.507], [4.511, 4.901, 12.377], [5.75, 8.758, 8.324], [9.016, 5.047, 7.546], [2.831, 7.26, 6.49], [1.456, 2.933, 13.401], [1.916, 9.621, 11.036], [1.318, 0.357, 6.426], [1.547, 7.996, 7.217], [1.604, 3.275, 10.099], [4.639, 4.406, 10.84], [1.505, 4.612, 10.971], [7.268, 7.373, 6.131], [4.265, 6.544, 6.813], [8.354, 8.969, 10.986], [5.257, 3.793, 6.825], [1.049, 0.831, 7.963], [6.831, 8.481, 14.599], [5.643, 7.14, 6.171], [7.098, 10.354, 5.896], [4.413, 1.913, 10.339], [4.094, 8.27, 10.332], [0.276, 7.023, 7.499], [8.069, 7.362, 10.753], [1.688, 7.111, 10.603], [0.237, 2.957, 9.309], [8.124, 0.929, 5.234], [0.509, 5.827, 14.398], [9.633, 9.713, 20.048], [0.934, 1.764, 23.348], [0.934, 7.019, 23.346], [6.186, 2.918, 23.769], [9.645, 4.434, 20.06], [4.2, 0.361, 19.603], [9.688, 8.169, 23.77], [9.685, 9.604, 22.242], [0.765, 5.693, 19.717], [0.766, 9.973, 17.892], [2.679, 8.167, 23.772], [7.934, 7.021, 23.351], [7.933, 0.515, 21.761], [4.433, 0.515, 21.759], [2.684, 4.353, 22.249], [6.184, 8.168, 23.778], [9.684, 5.727, 23.719], [9.859, 1.779, 19.753], [8.669, 7.465, 17.279], [8.184, 4.686, 17.877], [8.013, 0.611, 19.67], [4.568, 5.14, 19.067], [6.816, 3.283, 16.971], [2.674, 4.926, 19.992], [7.937, 3.241, 21.954], [4.434, 5.766, 21.764], [0.937, 5.758, 21.766], [2.596, -0.177, 15.294], [0.936, 3.232, 21.957], [4.433, 7.017, 23.35], [6.181, 0.477, 23.716], [2.683, 9.602, 22.241], [0.697, 4.603, 17.928], [0.934, 8.482, 21.948], [2.687, 5.725, 23.72], [6.186, 4.358, 22.245], [5.127, 3.677, 17.905], [1.131, 0.724, 19.619], [10.371, 10.023, 12.141], [6.184, 9.606, 22.247], [9.688, 4.356, 22.248], [7.849, 5.692, 19.62], [9.518, 6.976, 19.804], [1.132, 7.196, 18.374], [4.198, 0.873, 15.851], [6.201, 10.247, 20.049], [2.682, 2.914, 23.777], [6.267, 4.569, 20.192], [4.434, 3.24, 21.96], [7.6, 2.279, 18.701], [2.642, 9.728, 20.091], [7.071, 6.58, 16.612], [3.24, 2.615, 15.577], [9.683, 0.474, 23.714], [4.435, 8.489, 21.961], [0.933, 0.508, 21.763], [2.778, 1.76, 19.639], [8.316, 10.175, 17.795], [7.933, 5.767, 21.766], [10.159, 0.302, 15.937], [9.919, 8.404, 18.434], [9.684, 2.916, 23.774], [6.182, 5.726, 23.719], [6.028, 8.162, 15.975], [7.934, 1.771, 23.344], [1.829, 5.95, 16.902], [7.933, 8.489, 21.96], [2.683, 0.472, 23.713], [4.433, 1.767, 23.345], [9.677, 3.123, 18.24], [3.661, 5.987, 17.48], [7.681, 7.081, 14.536], [8.244, 0.552, 16.151], [8.472, 1.157, 12.011], [1.859, 1.933, 12.539], [0.436, 0.526, 17.034], [1.794, 4.805, 15.01], [0.859, 6.253, 12.908], [7.789, 5.248, 13.533], [1.65, 9.183, 13.395], [1.151, 9.593, 12.163], [6.258, 6.458, 18.513], [6.434, 1.47, 16.125], [2.205, 10.271, 14.011], [5.991, 8.682, 13.224], [4.338, 0.25, 17.676], [0.701, 1.752, 17.597], [7.663, 2.231, 12.3], [5.117, 10.558, 14.319], [0.739, 6.933, 15.541], [8.056, 3.421, 12.879], [1.802, 2.07, 11.186], [6.941, 4.784, 15.519], [5.296, 9.876, 13.183]]}, "run_times": ["melt and quench of 2 cells with the learned potential PET-MAD, 64 runs (166 atoms): 2,622 to 7,358 s each on 4 vCPUs (AMD EPYC, Intel Xeon).", "r²SCAN relaxation, 128 runs (166 atoms): 108 to 1,376 s each on 16 vCPUs (AMD EPYC, Intel Xeon).", "HSE06 single point, 4 runs (166 atoms): 600 to 848 s each on 16 vCPUs (AMD EPYC, Intel Xeon)."]}